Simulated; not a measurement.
{"formula": "CoPt2", "space_group": "I4/mmm", "property": "plasma frequency and Fermi velocity", "method": {"name": "r²SCAN", "program": "The DFT code and BoltzTraP2 26.3.1", "known_error": "In our tests on 28 metals, its plasma frequencies missed the measured ones by 13% in the median and were mostly too high, most of all in the magnets Fe and FeSn, at 1.7 and 2.6 times the measured."}, "notes": ["BoltzTraP2 interpolated the bands from 387 irreducible k-points. The sums over the Fermi surface are at 300 K, without spin–orbit coupling. The plasma frequency is Drude's, unscreened. All electrons are taken to have one mean free path λ, which isn't calculated. Correlations that make electrons heavier are left out.", "These are the figures of the magnetic order that is given, and can change much with that order.", "The remaining notes are on the crystal's structure and ground state.", "r²SCAN can give a metal moments that are too large, or that the real one lacks, and can choose the wrong order."], "caution": "The crystal's structure or ground state is in some doubt; see the notes after the results.", "values": {"plasma_frequency_eV": 6.98, "rms_fermi_velocity_1e5_m_per_s": 6.48, "resistivity_times_mean_free_path_1e-16_ohm_m2": 7.45, "lowest_plasma_frequency_eV": 5.44, "highest_plasma_frequency_eV": 7.64, "resistivity_times_mean_free_path_along_best_axis_1e-16_ohm_m2": 6.04, "resistivity_times_mean_free_path_along_worst_axis_1e-16_ohm_m2": 14.0, "spin_polarisation_of_current_percent": 35}, "structure": {"cell": {"a": 2.715, "c": 11.409}, "sites": [["Co", "2a", 0, 0, 0], ["Pt", "4e", 0, 0, 0.3427]], "relaxed_in": "r²SCAN", "starting_structure": "a calculated one from the Alexandria database"}, "ground_state": {"method": "r²SCAN", "program": "dft", "energy_above_hull_meV_per_atom": 0, "magnetic_order": "ferromagnetic"}, "notes_on_the_results": {"notes": ["The plasma frequency is 7.64 eV in the ab plane and 5.44 along c, with a root mean square of 6.98.", "The resistivity times λ is 6.04 × 10⁻¹⁶ Ω m² in the ab plane and 14.0 along c, with a harmonic mean of 7.45.", "The mean plasma frequency is 5.74 eV for the majority spin and 3.97 eV for the minority spin, which add in squares. In these sums the two spins have 0.17 and 0.45 states per eV and atom, with root-mean-square velocities of 10.2 and 4.32 × 10⁵ m/s. With one relaxation time, the current's spin polarisation is 35%, in favour of the majority spin.", "The remaining notes are on the crystal's structure and ground state.", "The crystal's relaxation moved far from the starting structure.", "The crystal's relaxation began in space group C2/m with 6 atoms in the primitive cell, and ended within 0.03 Å of the higher symmetry of space group I4/mmm."]}, "run_times": {"this_property": ["r²SCAN single point with band energies, 3 runs (3 atoms, 4,608 k-points, spin-polarised): from 27 s (bands at 161 k-points) to 30 s (bands at 387 k-points) on 4 vCPUs (AMD EPYC), summing to 86 s.", "BoltzTraP2, band interpolation and Boltzmann transport, 2 runs (3 atoms, 12 bands): 16 s (387 irreducible k-points) and 25 s (161 irreducible k-points) on 4 vCPUs (AMD EPYC).", "Together these used 8.5 vCPU-minutes."]}}